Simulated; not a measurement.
{"material": "Pd(111) on PbF₂(111) (fluorite structure)", "family": "metal films on oxides and halides", "design": {"metal": "Pd(111)", "substrate": "PbF2(111)"}, "interface": "Pd(111) on PbF₂(111) (fluorite structure)", "metal_structure": "fcc", "model": "A clean film on a clean face, at 0 K. It is strained to a common cell with at least six of its atoms to a layer, and never to a smaller one or a multiple of that, even where the two lattices match, so it usually meets the face at many different sites. The work of adhesion is the work to part them, or twice the metal's surface energy if that is less. The contact angle follows from it by the Young–Dupré equation.", "method": "r²SCAN+rVV10 with PAW at 450 eV, in the DFT code. The learned potential PET-MAD searched for the face's reconstruction and the film's placing, and DFT relaxed the lowest that it found, with the ceramic's lower half held and the film's outer layers rigid. There is no dipole correction. Each material's crystal and surface energy, and an insulator's band edges, were calculated once beforehand, and aren't among this design's timed runs.", "check_against_measurements": {"summary": "The work of adhesion was compared with published wetting, mostly read at second hand (Harding 1970, Ogino 1973, Li 1992, Gladkikh 2015, and others). Nearly all is of liquid drops, whose works were divided by 0.78, the median ratio of the liquids' measured tensions to the calculated surface energies. On 46 pairs, changes were 0.73 J/m² off, against 0.84 for predicting none, but changes of substrate alone were no better than predicting none, and Fe, Co and Ni on silica came out about 1 J/m² too low. So the least change is supported only for a change of metal. A single contact angle, fitted to all pairs, does better, at 0.60. Pairs that reacted in the laboratory were left out, though some are allowed here, such as Ti on MgO. The angle was not scored, and the height and the barrier are unchecked. Three pairs that were found later, on Y₂O₃ and BaTiO₃, were missed by 0.4 to 0.6 J/m², and leave those figures nearly as they are. Only 16 of the listed crystals were compared, so the rest are unchecked, as are films of Sb, Bi and compounds.", "properties": {"work of adhesion": {"bar": "missed, with an error in a change of 0.73 J/m² where at most 0.45 was allowed, and 73% of signs right where 80% were needed", "least_change_taken_as_resolved": "0.8 J/m²"}}, "failed": {"a work of adhesion's change between two substrates": "an error in a change of 0.68 J/m², against a bar of 0.45 and 0.60 for predicting no change"}}, "warnings": ["There is no spin–orbit coupling, which weakens the bonds of metallic bismuth, and lowers the conduction edge of a compound of lead or bismuth."], "work_of_adhesion_J_per_m2": 0.84, "work_to_part_J_per_m2": 0.84, "work_to_part_before_sides_relax_J_per_m2": 0.87, "work_to_part_by_PET_MAD_J_per_m2": 0.5, "given_back_as_sides_relax_J_per_m2": {"film": 0.01, "ceramic": 0.02}, "contact_angle_degrees": 124, "metal_surface_energy_J_per_m2": 1.89, "ceramic_surface_energy_mean_of_both_faces_J_per_m2": 0.38, "first_layer_above_highest_ceramic_atom_angstrom": 2.29, "first_layer_to_nearest_ceramic_atom": {"Pd–F": {"least_angstrom": 2.38, "mean_angstrom": 2.79, "film_atoms": 7, "film_atoms_near_the_least": 3, "near_means_within_angstrom": 0.35}, "Pd–Pb": {"least_angstrom": 2.89, "mean_angstrom": 3.24, "film_atoms": 7, "film_atoms_near_the_least": 2, "near_means_within_angstrom": 0.35}}, "in_the_top_angstrom_of_a_cell_of_the_bare_face": "1 F and 1 Pb", "area_angstrom2": 45.1, "film_principal_strains": [-0.0091, -0.0091], "angle_as_laid_between_film_shortest_in_plane_bond_and_face_shortest_repeat_degrees": 10.9, "k_mesh": [4, 4, 1], "electron_barrier_with_HSE06_edges_eV": 2.94, "ceramic_HSE06_gap_on_its_mesh_eV": 5.75, "barrier_range_over_the_middle_atoms_eV": 0.26, "barrier_definition": "The bulk's HSE06 conduction edge, lined up on the electrostatic potential at the slab's middle atoms, less the slab's r²SCAN+rVV10 Fermi level. The range is the span of those atoms' line-ups. That span is between single sites of a thin, relaxed slab, and isn't the mean's error. In 173 test designs the innermost atoms alone moved the mean by at most about 0.25 eV.", "bulk_HSE06_and_r2SCAN_edges_seconds_on_16_CPUs": 18, "crystals": ["PbF₂ is indexed in Fm-3m, with a = 5.891 Å, as DFT relaxed it. It started from the Crystallography Open Database's entry 9014557, which PET-MAD relaxed first."], "structure_relaxed_by_PET_MAD": {"cell_angstrom": [[-6.248, 3.607, 0.0], [-6.248, -3.607, 0.0], [0.0, 0.0, 28.272]], "elements": ["F", "F", "F", "Pb", "Pb", "Pb", "F", "F", "F", "F", "F", "F", "Pb", "Pb", "Pb", "F", "F", "F", "F", "F", "F", "Pb", "Pb", "Pb", "F", "F", "F", "Pd", "Pd", "Pd", "Pd", "Pd", "Pd", "Pd", "Pd", "Pd", "Pd", "Pd", "Pd", "Pd", "Pd", "Pd", "Pd", "Pd", "Pd", "Pd", "Pd", "Pd", "Pd", "Pd", "Pd", "Pd", "Pd", "Pd", "Pd"], "positions_angstrom": [[-4.167, 2.404, 5.5], [-6.25, -1.204, 5.5], [-8.332, 2.404, 5.5], [-6.252, 1.2, 6.155], [-2.087, 1.2, 6.155], [-10.418, 1.2, 6.155], [-8.332, -0.001, 7.05], [-4.167, -0.001, 7.05], [-6.249, 3.606, 7.05], [-6.25, 1.201, 8.611], [-2.085, 1.201, 8.611], [-10.416, 1.201, 8.611], [-8.331, -0.0, 9.525], [-4.165, -0.0, 9.525], [0.0, 0.0, 9.525], [-4.164, 2.407, 10.387], [-6.247, -1.201, 10.39], [-8.329, 2.407, 10.404], [-8.362, 0.044, 12.104], [-4.119, 0.014, 12.102], [-6.262, 3.573, 12.104], [-4.163, 2.416, 13.002], [-6.252, -1.197, 12.896], [-2.085, -1.192, 12.999], [-6.213, 1.139, 13.702], [-2.044, 1.269, 13.703], [-10.486, 1.229, 13.705], [-11.279, 1.458, 15.92], [-8.616, 0.942, 16.002], [-12.21, 4.058, 15.922], [-9.526, 3.513, 16.007], [-13.092, -0.592, 16.006], [-16.66, 2.49, 16.007], [-13.994, 1.952, 15.923], [-12.499, 2.493, 18.173], [-9.822, 1.979, 18.275], [-7.145, 1.462, 18.276], [-10.726, 4.554, 18.273], [-14.284, 0.433, 18.279], [-11.602, -0.074, 18.274], [-15.17, 3.0, 18.273], [-13.691, 3.53, 20.526], [-11.013, 3.014, 20.526], [-8.335, 2.499, 20.526], [-5.658, 1.984, 20.526], [-15.476, 1.468, 20.526], [-12.798, 0.953, 20.526], [-10.12, 0.438, 20.526], [-11.311, 1.468, 22.772], [-8.633, 0.953, 22.772], [-12.203, 4.045, 22.772], [-9.525, 3.53, 22.772], [-13.096, -0.593, 22.772], [-16.666, 2.499, 22.772], [-13.988, 1.984, 22.772]]}, "structure_relaxed_by_DFT": {"cell_angstrom": [[-6.248, 3.607, 0.0], [-6.248, -3.607, 0.0], [0.0, 0.0, 28.272]], "elements": ["F", "F", "F", "Pb", "Pb", "Pb", "F", "F", "F", "F", "F", "F", "Pb", "Pb", "Pb", "F", "F", "F", "F", "F", "F", "Pb", "Pb", "Pb", "F", "F", "F", "Pd", "Pd", "Pd", "Pd", "Pd", "Pd", "Pd", "Pd", "Pd", "Pd", "Pd", "Pd", "Pd", "Pd", "Pd", "Pd", "Pd", "Pd", "Pd", "Pd", "Pd", "Pd", "Pd", "Pd", "Pd", "Pd", "Pd", "Pd"], "positions_angstrom": [[-4.167, 2.404, 5.5], [-6.25, -1.204, 5.5], [-8.332, 2.404, 5.5], [-6.252, 1.2, 6.155], [-2.087, 1.2, 6.155], [-10.418, 1.2, 6.155], [-8.332, -0.001, 7.05], [-4.167, -0.001, 7.05], [-6.249, 3.606, 7.05], [-6.25, 1.201, 8.611], [-2.085, 1.201, 8.611], [-10.416, 1.201, 8.611], [-8.331, 0.0, 9.525], [-4.165, 0.0, 9.525], [0.0, 0.0, 9.525], [-4.166, 2.405, 10.425], [-6.251, -1.204, 10.393], [-8.334, 2.406, 10.433], [-8.356, 0.036, 12.05], [-4.13, 0.008, 12.051], [-6.267, 3.572, 12.05], [-4.166, 2.411, 12.942], [-6.255, -1.202, 12.861], [-2.088, -1.197, 12.972], [-6.225, 1.162, 13.523], [-2.071, 1.241, 13.493], [-10.458, 1.215, 13.504], [-11.285, 1.446, 15.775], [-8.618, 0.938, 15.842], [-12.204, 4.049, 15.777], [-9.526, 3.509, 15.844], [-13.094, -0.598, 15.846], [-16.66, 2.482, 15.835], [-13.995, 1.954, 15.777], [-12.493, 2.49, 18.034], [-9.819, 1.971, 18.111], [-7.136, 1.461, 18.112], [-10.723, 4.548, 18.102], [-14.284, 0.434, 18.114], [-11.6, -0.075, 18.103], [-15.163, 2.997, 18.102], [-13.69, 3.524, 20.359], [-11.012, 3.009, 20.359], [-8.334, 2.494, 20.359], [-5.656, 1.979, 20.359], [-15.475, 1.463, 20.359], [-12.797, 0.948, 20.359], [-10.119, 0.433, 20.359], [-11.309, 1.463, 22.606], [-8.632, 0.948, 22.606], [-12.202, 4.04, 22.606], [-9.524, 3.525, 22.606], [-13.094, -0.598, 22.606], [-16.665, 2.494, 22.606], [-13.987, 1.979, 22.606]]}, "notes_on_the_results": {"warnings": ["The ceramic itself would cleave for less than the work of adhesion, at 0.75 J/m²."]}, "run_times": ["search of a film's placings with PET-MAD (55 atoms): 44 s on 16 vCPUs (AMD EPYC).", "r²SCAN+rVV10 relaxation of a slab, 5 runs (27 to 55 atoms): 17 to 430 s each on 16 vCPUs (AMD EPYC, Intel Xeon).", "r²SCAN+rVV10 levels of a slab (55 atoms): 47 s on 16 vCPUs (Intel Xeon)."]}